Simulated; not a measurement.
{"formula": "Mg2Ni2Ge", "space_group": "Immm", "property": "plasma frequency and Fermi velocity", "method": {"name": "r²SCAN", "program": "The DFT code and BoltzTraP2 26.3.1", "known_error": "In our tests on 28 metals, its plasma frequencies missed the measured ones by 13% in the median and were mostly too high, most of all in the magnets Fe and FeSn, at 1.7 and 2.6 times the measured."}, "notes": ["BoltzTraP2 interpolated the bands from 1124 irreducible k-points. The sums over the Fermi surface are at 300 K, without spin–orbit coupling. The plasma frequency is Drude's, unscreened. All electrons are taken to have one mean free path λ, which isn't calculated. Correlations that make electrons heavier are left out."], "structure": {"cell": {"a": 3.848, "b": 4.989, "c": 7.867}, "sites": [["Mg", "4i", 0, 0, 0.3065], ["Ni", "4g", 0, 0.2569, 0], ["Ge", "2b", 0, 0.5, 0.5]], "relaxed_in": "r²SCAN", "starting_structure": "a calculated one from the Alexandria database"}, "values": {"plasma_frequency_eV": 5.47, "rms_fermi_velocity_1e5_m_per_s": 7.29, "resistivity_times_mean_free_path_1e-16_ohm_m2": 12.7, "lowest_plasma_frequency_eV": 3.25, "highest_plasma_frequency_eV": 8.02, "resistivity_times_mean_free_path_along_best_axis_1e-16_ohm_m2": 6.3, "resistivity_times_mean_free_path_along_worst_axis_1e-16_ohm_m2": 27.5}, "ground_state": {"method": "r²SCAN", "program": "dft", "energy_above_hull_meV_per_atom": 57, "magnetic_order": "none"}, "notes_on_the_results": {"notes": ["The plasma frequency is 8.02 eV along a, 3.83 along b and 3.25 along c, with a root mean square of 5.47. On their own k-mesh, these sums have 0.32 states per eV and atom at the Fermi level.", "The resistivity times λ is 6.30 × 10⁻¹⁶ Ω m² along a, 24.1 along b and 27.5 along c, with a harmonic mean of 12.7."]}, "run_times": {"this_property": ["r²SCAN single point with band energies, 4 runs (5 atoms, 600 k-points): from 13 s (bands at 165 k-points) to 21 s (bands at 468 k-points) on 4 vCPUs (AMD EPYC), summing to 63 s.", "r²SCAN single point with band energies (5 atoms, 600 k-points, bands at 1,124 k-points): 11 s on 16 vCPUs (Intel Xeon).", "BoltzTraP2, band interpolation and Boltzmann transport, 3 runs (5 atoms, 3 bands): from 7 s (165 irreducible k-points) to 13 s (1,124 irreducible k-points) on 4 vCPUs (AMD EPYC), summing to 27 s.", "Together these used 8.9 vCPU-minutes."]}}